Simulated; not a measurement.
{"formula": "CrMn2", "space_group": "P6_3/mmc", "property": "magnetic ground state among collinear orders", "method": {"name": "r²SCAN", "program": "dft", "known_error": "On metals of V to Ni other than oxides and halides in our tests, it told rightly whether a magnet has a net moment or is an antiferromagnet in 82 of 96, made strong magnets' net moments 14% too large on average, and gave moments to 13 of 22 that have no magnetic order. Its competing phases and elements may have used any of our builds. Put on one zero, their energies agreed within 0.13 meV per atom in nine of ten, but about one magnetic run in fifty ended in another state."}, "notes": ["The moments are spins alone, and a site's is that within a sphere whose radius is about 0.4 of its atom's shortest bond.", "A label such as Mn1 counts that element's sites, in the structure's order.", "r²SCAN puts the magnetic metals Cr, Fe and Co too low in energy beside many of their compounds, so one that has been made can seem unstable, most of all where that element is among its competing phases.", "Plain r²SCAN's moments in the antiferromagnetic metals that we tested were about right where the measured ones are large, but 1 to 2 μB too high where those are about 2 μB or less. Plain r²SCAN also gives moments, small or large, to many metals that have no magnetic order.", "r²SCAN's large moments on Cr or Mn made several metals' volumes over 5% too large in our tests."], "caution": "Some of these results are doubtful; see the notes after them.", "structure": {"cell": {"a": 5.031, "c": 7.916}, "sites": [["Cr", "4f", "1/3", "2/3", 0.0668], ["Mn", "2a", 0, 0, 0], ["Mn", "6h", 0.8278, 0.6556, 0.25]], "relaxed_in": "r²SCAN", "starting_structure": "a calculated one from the Open Quantum Materials Database"}, "values": {"magnetic_order": "antiferromagnetic", "kind_of_order_is_decided_in_this_method": true, "net_moment_μB_per_formula_unit": 0.0, "site_moments_μB": {"Cr": [3.42, -3.42], "Mn1": [3.26, -3.26], "Mn2": [3.34, -3.34, 3.22, -3.22]}, "list_of_orders": [{"order": "the ground state's order (spins opposed in 2/3 of the Mn2–Mn2 pairs at 2.45 Å, all of the Mn1–Mn2 pairs at 2.53 Å and 1/3 of the Cr–Mn1 pairs at 2.94 Å)", "energy_meV_per_magnetic_atom": -620}, {"order": "spins opposed in 2/3 of the Mn2–Mn2 pairs at 2.45 Å, half of the Mn1–Mn2 pairs at 2.53 Å and all of the Cr–Mn1 pairs at 2.94 Å", "energy_meV_per_magnetic_atom": -576}, {"order": "spins opposed in none of the Mn2–Mn2 pairs at 2.45 Å, all of the Mn1–Mn2 pairs at 2.53 Å and none of the Cr–Mn1 pairs at 2.94 Å", "energy_meV_per_magnetic_atom": -566}, {"order": "Cr opposed to Mn (spins opposed in none of the Mn2–Mn2 pairs at 2.45 Å, none of the Mn1–Mn2 pairs at 2.53 Å and all of the Cr–Mn1 pairs at 2.94 Å)", "energy_meV_per_magnetic_atom": -539}, {"order": "parallel spins", "energy_meV_per_magnetic_atom": 0}]}, "ground_state": {"method": "r²SCAN", "program": "dft", "energy_above_hull_meV_per_atom": 193}, "notes_on_the_results": {"notes": ["By their coarse meshes of k-points, the list's energies can be several meV off.", "Spins are opposed in 2/3 of the Mn2–Mn2 pairs at 2.43 Å and in all of the Mn1–Mn2 pairs at 2.48 Å.", "This is the lowest state found from 77 collinear starts. The list's distances and energies, per Cr or Mn atom, are from rougher runs with fewer k-points, on one structure from earlier in the search, far from the final one. With the two compared states relaxed and with the full k-points, this state lies 101 meV per Cr or Mn atom below the state that parallel spins led to. Some spins of a parallel start turned over by themselves, so there is no relaxed parallel state to compare with. The list leaves out further states, from −565 up.", "In its magnetic order, a distortion strains the crystal by up to 0.3% and shifts atoms by up to 0.05 Å, which is averaged out in the structure that is given."]}}